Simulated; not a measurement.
{"material": "amorphous NbScO₄ on GaN", "family": "amorphous insulators on GaN and silicon carbide", "design": {"channel": "GaN", "host": "Sc", "guest": "Nb", "share": 0.5, "nitrogen": 0}, "what": "one cell of amorphous NbScO₄", "formula": "Nb17Sc17O68", "method": "Quenched from the melt with the learned potential PET-MAD, which also gave the vibrations, and relaxed with its cell in r²SCAN (our DFT code). The gap with vibrations is from one snapshot, so its difference from the gap at rest is noisy. A gap is at Γ. It passes over one filled level for every 20 anions, and up to as many empty ones that are spread over fewer than ten atoms. The number of empty levels that are passed over is 2 in r²SCAN, 2 in HSE06, and in dielectric-dependent PBE0 2 at rest and 1 in the snapshot. So those four gaps may not all end on the same level. With 1 empty level passed over in each, and the same filled ones, the gaps would be 3.66, 4.72, 5.38 and 4.88 eV. Our DFT code is version 0.2.0, and VASP is version 6.6.1, in our patched build r10. PET-MAD gives forces in two ways, as the gradient of its energy and by a quicker direct prediction, which needn't agree with it. This cell was quenched with the gradient, and the glasses in the method's own check against measurements with the direct forces. The optical permittivity is from r²SCAN in VASP.", "check_against_measurements": {"summary": "Barriers for holes were compared with 18 photoemission values from three groups, mostly of simple oxides on GaN. A change of insulator within one group's values was 0.63 eV off, against 1.03 eV for predicting no change, but among the metal oxides alone it was hardly better than predicting no change. Barriers for electrons failed the same check (1.6 eV off, no better than no change), and oxynitrides, the interface's own dipole and the other properties are unchecked.", "properties": {"barrier for holes": {"bar": "missed, with an error in a change of 0.63 eV, where 0.5 was allowed and predicting no change gives 1.03", "least_change_taken_as_resolved": "0.65 eV"}}, "failed": {"barrier for electrons": "an error in a change of 1.63 eV, against a bar of 0.50 and 1.60 for predicting no change"}}, "known_limit": "Against 12 measured cases on GaN and SiC, ten of this method's conduction edges were within about 0.8 eV, as often high as low. MgO's was about 3 eV too low, and that of an oxide of Al and Ti 1.5 eV too high. So a change in the barrier for electrons between insulators was no better than predicting none.", "caveats": ["By our own rule, a cell is partly crystallised if its cations' strongest Bragg peak is over half a perfect crystal's. Glassy ones have 0.15 to 0.4 of it, and some lie between.", "The hybrid's gaps of these glasses can miss those of real films by about 2 eV either way. Silica's is 9.9 eV against a measured 8.9 (Afanas'ev and Stesmans, 2000), and MgO's barriers on GaN are 2.3 eV for holes and 0.1 for electrons, against a measured 1.2 and 2.8 (Supardan and colleagues, 2019)."], "quench_ps": 13.8, "partly_crystallised": false, "density_g_cm3": 4.06, "optical_permittivity_zz": 4.207, "gap_ev": {"r2scan": 3.74, "hse06": 4.81, "dielectric_dependent_pbe0": 5.465, "dielectric_dependent_pbe0_with_vibrations": 4.883}, "cations": {"Nb": {"anions_around": 5.647, "median_bond_angstrom": 1.961}, "Sc": {"anions_around": 5.824, "median_bond_angstrom": 2.099}}, "largest_force_left_ev_angstrom": 0.054, "structure_from_learned_potential": {"lattice_angstrom": [[11.241, 0.0, 0.0], [0.0, 11.241, 0.0], [0.0, 0.0, 11.241]], "sites_fractional": [["Nb", 0.9401, 0.0029, 0.9537], ["O", 0.0933, 0.802, 0.3635], ["Sc", 0.2692, 0.9677, 0.0265], ["O", 0.6814, 0.2147, 0.7569], ["Sc", 0.4114, 0.7076, 0.4996], ["O", 0.2319, 0.5194, 0.1145], ["O", 0.7135, 0.3629, 0.939], ["Sc", 0.9337, 0.7178, 0.7342], ["O", 0.6048, 0.9945, 0.3547], ["O", 0.7096, 0.6665, 0.4837], ["O", 0.7505, 0.4541, 0.387], ["Nb", 0.4549, 0.9306, 0.2952], ["O", 0.7596, 0.9975, 0.9187], ["O", 0.0039, 0.0564, 0.8181], ["O", 0.9126, 0.8242, 0.888], ["Sc", 0.6443, 0.4826, 0.528], ["Sc", 0.6021, 0.3537, 0.0963], ["Sc", 0.8841, 0.3473, 0.0174], ["Nb", 0.0902, 0.8418, 0.2028], ["Nb", 0.1459, 0.1301, 0.3348], ["O", 0.1749, 0.2396, 0.7053], ["O", 0.8983, 0.5265, 0.0761], ["O", 0.774, 0.3492, 0.1596], ["O", 0.5832, 0.3003, 0.5099], ["O", 0.41, 0.3877, 0.1347], ["O", 0.8203, 0.5797, 0.8071], ["O", 0.8232, 0.9233, 0.4522], ["O", 0.3951, 0.3186, 0.6662], ["O", 0.6017, 0.4399, 0.717], ["Nb", 0.7683, 0.4291, 0.7786], ["O", 0.6193, 0.5222, 0.1634], ["Sc", 0.4313, 0.5144, 0.7126], ["Sc", 0.4495, 0.9617, 0.6618], ["Nb", 0.2419, 0.3269, 0.5691], ["O", 0.4849, 0.5527, 0.5446], ["O", 0.5417, 0.0903, 0.5631], ["O", 0.3056, 0.1485, 0.9928], ["Nb", 0.325, 0.4734, 0.2839], ["Nb", 0.3267, 0.452, 0.9829], ["O", 0.9676, 0.5927, 0.5733], ["Nb", 0.5471, 0.2277, 0.6638], ["O", 0.1766, 0.99, 0.2532], ["O", 0.4377, 0.3597, 0.8967], ["Nb", 0.0626, 0.5108, 0.1783], ["O", 0.1641, 0.5073, 0.3181], ["O", 0.3021, 0.8828, 0.8745], ["O", 0.4465, 0.1172, 0.7617], ["O", 0.475, 0.7291, 0.009], ["Sc", 0.9848, 0.2043, 0.7053], ["Sc", 0.4179, 0.1747, 0.1581], ["O", 0.097, 0.0442, 0.0304], ["O", 0.3462, 0.8573, 0.3949], ["O", 0.5432, 0.7984, 0.2551], ["O", 0.2075, 0.3505, 0.9298], ["O", 0.8725, 0.0768, 0.6322], ["Sc", 0.3215, 0.2313, 0.8283], ["O", 0.2286, 0.2231, 0.2125], ["O", 0.2218, 0.1913, 0.4734], ["O", 0.7825, 0.6764, 0.2087], ["Sc", 0.147, 0.2159, 0.053], ["Nb", 0.7819, 0.5068, 0.2319], ["O", 0.4122, 0.6985, 0.7024], ["O", 0.7555, 0.1581, 0.4072], ["O", 0.0702, 0.0152, 0.4717], ["O", 0.9496, 0.4804, 0.3031], ["O", 0.0449, 0.8227, 0.6253], ["O", 0.9475, 0.8857, 0.1144], ["O", 0.7999, 0.4216, 0.613], ["Sc", 0.6975, 0.1635, 0.9309], ["O", 0.5664, 0.2586, 0.2554], ["Nb", 0.5853, 0.163, 0.3889], ["Nb", 0.8939, 0.0876, 0.4739], ["O", 0.0453, 0.3566, 0.1014], ["Nb", 0.1544, 0.8707, 0.519], ["O", 0.4097, 0.9891, 0.1396], ["Nb", 0.1301, 0.5889, 0.6183], ["O", 0.9569, 0.251, 0.5319], ["O", 0.0406, 0.6766, 0.1518], ["O", 0.9108, 0.3326, 0.8162], ["Sc", 0.715, 0.8435, 0.8538], ["O", 0.3372, 0.3823, 0.4217], ["O", 0.2185, 0.8172, 0.1082], ["Sc", 0.9253, 0.4274, 0.4833], ["O", 0.7139, 0.7427, 0.9939], ["O", 0.4197, 0.1095, 0.3338], ["O", 0.9903, 0.1605, 0.3149], ["O", 0.3973, 0.6066, 0.3274], ["O", 0.1071, 0.4225, 0.5344], ["O", 0.7717, 0.806, 0.6811], ["O", 0.0917, 0.6361, 0.7685], ["Nb", 0.7102, 0.8197, 0.5252], ["O", 0.2835, 0.9323, 0.6078], ["O", 0.5641, 0.186, 0.0383], ["Nb", 0.4125, 0.7632, 0.8626], ["O", 0.5382, 0.8691, 0.8057], ["O", 0.8788, 0.1617, 0.0032], ["O", 0.2289, 0.6966, 0.5319], ["Sc", 0.8796, 0.7177, 0.0559], ["O", 0.5433, 0.8426, 0.5474], ["O", 0.3522, 0.5819, 0.8826], ["Sc", 0.6071, 0.6985, 0.1297], ["O", 0.2603, 0.4853, 0.6666]]}, "structure_after_r2scan": {"lattice_angstrom": [[11.339, -0.082, -0.3], [-0.082, 11.081, 0.331], [-0.3, 0.331, 11.189]], "sites_fractional": [["Nb", 0.9246, 0.9975, 0.9687], ["O", 0.0639, 0.7889, 0.359], ["Sc", 0.2675, 0.9546, 0.0251], ["O", 0.6811, 0.215, 0.7591], ["Sc", 0.4128, 0.7275, 0.5305], ["O", 0.2222, 0.5124, 0.0991], ["O", 0.7099, 0.3532, 0.9415], ["Sc", 0.9313, 0.718, 0.7291], ["O", 0.6197, 0.9808, 0.3932], ["O", 0.6832, 0.6912, 0.465], ["O", 0.75, 0.4727, 0.3886], ["Nb", 0.4853, 0.9233, 0.2836], ["O", 0.7602, 0.9977, 0.9003], ["O", 0.0322, 0.0989, 0.8838], ["O", 0.9126, 0.8291, 0.883], ["Sc", 0.6345, 0.4972, 0.5219], ["Sc", 0.6028, 0.3489, 0.0961], ["Sc", 0.8788, 0.3361, 0.0311], ["Nb", 0.0855, 0.848, 0.1999], ["Nb", 0.1524, 0.1246, 0.3422], ["O", 0.175, 0.2438, 0.6944], ["O", 0.8951, 0.5196, 0.071], ["O", 0.7735, 0.3405, 0.169], ["O", 0.582, 0.3122, 0.5039], ["O", 0.4009, 0.3766, 0.1232], ["O", 0.82, 0.579, 0.8072], ["O", 0.838, 0.9378, 0.4653], ["O", 0.3906, 0.3275, 0.6568], ["O", 0.5971, 0.4309, 0.7125], ["Nb", 0.7694, 0.4248, 0.7796], ["O", 0.6257, 0.5181, 0.1488], ["Sc", 0.4289, 0.5111, 0.7217], ["Sc", 0.4476, 0.9733, 0.6608], ["Nb", 0.2392, 0.3484, 0.557], ["O", 0.477, 0.5625, 0.5492], ["O", 0.5357, 0.1051, 0.5651], ["O", 0.2883, 0.1375, 0.984], ["Nb", 0.3293, 0.4727, 0.2623], ["Nb", 0.3107, 0.4459, 0.9742], ["O", 0.9562, 0.594, 0.5769], ["Nb", 0.5442, 0.2443, 0.6647], ["O", 0.1896, 0.9626, 0.3177], ["O", 0.4237, 0.3672, 0.883], ["Nb", 0.0614, 0.5097, 0.1735], ["O", 0.1734, 0.5251, 0.3031], ["O", 0.2871, 0.8779, 0.8684], ["O", 0.4468, 0.1264, 0.7623], ["O", 0.4599, 0.7369, 0.0224], ["Sc", 0.9967, 0.2122, 0.7239], ["Sc", 0.4129, 0.17, 0.1551], ["O", 0.0997, 0.0103, 0.0872], ["O", 0.4007, 0.8114, 0.3647], ["O", 0.6002, 0.8449, 0.2116], ["O", 0.1938, 0.3417, 0.9195], ["O", 0.9079, 0.0686, 0.6578], ["Sc", 0.3144, 0.2299, 0.8208], ["O", 0.2279, 0.2008, 0.2064], ["O", 0.2227, 0.2018, 0.4706], ["O", 0.7886, 0.6731, 0.1966], ["Sc", 0.1326, 0.1972, 0.0408], ["Nb", 0.7849, 0.5032, 0.2287], ["O", 0.422, 0.6978, 0.7151], ["O", 0.7604, 0.1663, 0.4245], ["O", 0.0746, 0.0179, 0.4998], ["O", 0.9533, 0.4734, 0.3011], ["O", 0.0593, 0.7968, 0.6143], ["O", 0.9252, 0.8817, 0.1089], ["O", 0.7905, 0.4274, 0.6145], ["Sc", 0.6852, 0.1567, 0.9361], ["O", 0.5669, 0.2625, 0.2603], ["Nb", 0.5966, 0.1661, 0.4009], ["Nb", 0.9101, 0.0929, 0.4937], ["O", 0.0464, 0.3466, 0.1045], ["Nb", 0.1526, 0.8651, 0.4953], ["O", 0.4052, 0.9864, 0.1354], ["Nb", 0.122, 0.6023, 0.6194], ["O", 0.9543, 0.2627, 0.5453], ["O", 0.0373, 0.6808, 0.1387], ["O", 0.9079, 0.3304, 0.8282], ["Sc", 0.7076, 0.8435, 0.8325], ["O", 0.3349, 0.3945, 0.418], ["O", 0.2214, 0.8127, 0.1354], ["Sc", 0.9182, 0.4372, 0.4866], ["O", 0.7041, 0.7328, 0.9739], ["O", 0.4416, 0.0928, 0.3267], ["O", 0.9954, 0.1534, 0.3261], ["O", 0.4304, 0.5896, 0.2689], ["O", 0.1054, 0.4449, 0.5201], ["O", 0.7728, 0.8087, 0.6707], ["O", 0.0859, 0.6245, 0.7741], ["Nb", 0.7002, 0.8424, 0.5114], ["O", 0.3035, 0.9118, 0.5688], ["O", 0.556, 0.1809, 0.0413], ["Nb", 0.4051, 0.7663, 0.8688], ["O", 0.5285, 0.88, 0.8164], ["O", 0.8606, 0.1455, 0.0262], ["O", 0.2306, 0.6954, 0.5199], ["Sc", 0.8741, 0.7086, 0.0389], ["O", 0.5482, 0.8557, 0.578], ["O", 0.3413, 0.5879, 0.8857], ["Sc", 0.6109, 0.7008, 0.1214], ["O", 0.2549, 0.492, 0.6692]]}, "run_times": ["r²SCAN and HSE06 on the channel's crystal in our DFT code (4 atoms): 11 s on 16 vCPUs (Intel Xeon).", "melt and quench of the insulator on the channel with PET-MAD, 10 runs (285 atoms): 1,416 to 2,450 s each on 16 vCPUs (AMD EPYC).", "r²SCAN relaxation of the stack in our DFT code, 10 runs (375 atoms): 530 to 1,144 s each on 16 vCPUs (AMD EPYC, Intel Xeon).", "melt, quench and vibrations of the glass with PET-MAD, on its energy's gradient, 6 runs (102 atoms): 2,615 to 4,634 s each on 4 vCPUs (AMD EPYC).", "r²SCAN relaxation of the glass in our DFT code, 6 runs (102 atoms): 114 to 971 s each on 16 vCPUs (AMD EPYC, Intel Xeon).", "levels of the glass in our DFT code, once with HSE06 and twice with dielectric-dependent PBE0, 6 runs (102 atoms): 189 to 408 s each on 16 vCPUs (AMD EPYC, Intel Xeon)."]}